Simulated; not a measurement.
{"formula": "CoTiO3", "space_group": "R-3", "property": "surface energy and band edges", "of": {"face": "(1 0 -1 1)", "termination": "O, with Co at 0.34 Å beneath it as cut"}, "method": {"name": "r²SCAN+U (U = 2.3 eV on Co and 1.4 eV on Ti) on a slab", "program": "dft", "known_error": "Magnets with a gap are untested, and on ten faces of other crystals ionisation energies were on average 0.8 eV too low in r²SCAN and 0.4 eV off in HSE06, and up to 1.7 and 1.1 too low. No slab in those tests had a U."}, "notes": ["The slab was started in the crystal's magnetic order, and no other was tried at the face.", "The moments are sizes, for each element's outermost atoms, however deep those lie. Each is within a sphere whose radius is about 0.4 of its atom's shortest bond, so a change in that bond at the face changes the value by that alone.", "The cut breaks 16.2 Co–O (2.05 to 2.19 Å) and 8.1 Ti–O (2.09 Å) bonds per nm², for the two new faces together.", "The slab is bare and stoichiometric. A learned potential (PET-OMat) chose its cut and starting positions, from which r²SCAN+U relaxed it, with its middle held. A reconstruction may have been missed.", "The remaining notes are on the crystal's structure and ground state.", "In our tests on oxides, the gap in r²SCAN with a U missed measured ones by 0.5 eV on average, and was about as often too wide as too narrow.", "r²SCAN+U can choose the wrong magnetic order, or give one to a crystal that really has none."], "caution": "Some of these results are doubtful; see the notes after them.", "structure": {"cell": {"a": 5.08, "c": 13.896}, "sites": [["Co", "6c", 0, 0, 0.1432], ["Ti", "6c", 0, 0, 0.3546], ["O", "18f", 0.0183, 0.3719, 0.9208]], "relaxed_in": "r²SCAN+U (U = 2.3 eV on Co and 1.4 eV on Ti)", "starting_structure": "a measured one from the Crystallography Open Database", "slab": {"atoms": 100, "thickness_A": 21.0, "surface_cell": {"a": 5.08, "b": 9.72, "gamma": 90.0}}}, "values": {"surface_energy_J_per_m2": 1.38, "ionisation_energy_eV": 6.31, "electron_affinity_eV": 3.44, "gap_at_face_eV": 2.88, "tensile_surface_stress_averaged_over_directions_N_per_m": -0.8, "outer_atoms_move_out_from_slab_middle_A": {"O": -0.07}, "moment_within_spheres_of_topmost_atoms_μB": {"Co": 2.45}, "their_moment_within_spheres_in_the_crystal_μB": {"Co": 2.59}}, "ground_state": {"method": "r²SCAN+U", "program": "dft", "energy_above_hull_meV_per_atom": 0, "magnetic_order": "antiferromagnetic"}, "notes_on_the_results": {"notes": ["A calculation of the band edges in HSE06 failed.", "In the slab's middle, the orbitals that have a U started from the crystal's own filling. Near its faces they went on from a thinner slab's, which had started from that too. The free atoms were slightly shaken. Some or all of the outer Co ions ended in another filling than the crystal's. The outer ions' other fillings weren't searched, and one may lie lower."]}, "run_times": {"this_property": ["The learned potential PET-OMat, first guess at the structure, which DFT may not use (20 atoms): 11 s on 4 vCPUs (AMD EPYC).", "The learned potential PET-OMat, screening and relaxations of candidate slabs, 4 runs: from 67 s (at most 96 atoms, 1 face) to 10 min (at most 200 atoms, 8 faces) on 16 vCPUs (AMD EPYC), summing to 15 min.", "r²SCAN+U relaxation in a fixed cell, 9 runs (spin-polarised): from 29 s (20 atoms, 72 k-points, 5 steps) to 23 min (80 atoms, 8 k-points, cell with vacuum, 8 steps) on 16 vCPUs, summing to 55 min.", "r²SCAN+U single point, 2 runs (20 atoms, spin-polarised): 34 s (48 k-points) and 42 s (72 k-points) on 4 vCPUs (Intel Xeon).", "r²SCAN+U single point, 10 runs (spin-polarised): from 20 s (40 atoms, 9 k-points, cell with vacuum) to 3.8 min (100 atoms, 12 k-points, cell with vacuum) on 16 vCPUs, summing to 13 min.", "r²SCAN+U single point with band energies, 3 runs (spin-polarised, cell with vacuum): from 3.2 min (100 atoms, 12 k-points, bands at 22 k-points) to 13 min (120 atoms, 8 k-points, bands at 22 k-points) on 16 vCPUs, summing to 20 min.", "r²SCAN+U single point with band energies (20 atoms, 32 k-points, bands at 1 k-point, spin-polarised): 16 s on 4 vCPUs (Intel Xeon).", "HSE06 single point (20 atoms, 32 k-points, spin-polarised): 12 s on 16 vCPUs (AMD EPYC 9R45).", "HSE06 single point (40 atoms, 9 k-points, spin-polarised, cell with vacuum): 25 min on 16 vCPUs (AMD EPYC).", "HSE06 single point, unfinished (80 atoms, 3 k-points, spin-polarised, cell with vacuum): 5.0 h on 32 vCPUs (Intel Xeon).", "HSE06 single point, unfinished (60 atoms, 6 k-points, spin-polarised, cell with vacuum): 10 h on 16 vCPUs (AMD EPYC).", "Together these used 354 vCPU-hours.", "These runs were for 3 cuts of its faces together."]}}